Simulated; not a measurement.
{"formula": "La2Pd5Pt5", "space_group": "Pmmm", "property": "Bader charges", "method": {"name": "r²SCAN, with Bader's analysis of the density", "program": "our DFT code", "known_error": "In our tests on over 100 crystals, our DFT code's and VASP's mean charges of an element differed by 0.01 e in the median, and by about 0.3 e at most, in perchlorates, where our DFT code's match a calculation with all the electrons."}, "notes": ["Sites are numbered by element in the order of the structure's list, and are given only where an element's atoms differ by 0.05 e or more.", "A Bader charge is not an oxidation state: in a salt it's usually smaller, and in an alloy it also counts how the atoms share the space.", "Our own script averages the atoms' charges, and gives any maximum of the density on a bond between two like atoms of a non-metal or metalloid to those atoms.", "Electrons between the atoms, as in an electride, count as an atom's unless the density has a maximum there.", "The values leave out spin–orbit coupling."], "structure": {"cell": {"a": 4.453, "b": 5.36, "c": 9.294}, "sites": [["La", "1a", 0, 0, 0], ["La", "1g", 0, 0.5, 0.5], ["Pd", "1d", 0.5, 0, 0.5], ["Pd", "2q", 0, 0, 0.3312], ["Pd", "2r", 0, 0.5, 0.1671], ["Pt", "1f", 0.5, 0.5, 0], ["Pt", "4v", 0.5, 0.2491, 0.2492]], "relaxed_in": "r²SCAN", "starting_structure": "a calculated one from the Alexandria database"}, "values": {"mean_charges_e": {"La": 1.77, "Pd": -0.23, "Pt": -0.48}, "charges_of_unlike_sites_e": {"Pd1": -0.23, "Pd2": -0.25, "Pd3": -0.2}, "mean_basin_volumes_Å3": {"La": 20.4, "Pd": 16.5, "Pt": 19.7}}, "ground_state": {"method": "r²SCAN", "program": "our DFT code", "energy_above_hull_meV_per_atom": 0, "magnetic_order": "none"}, "run_times": {"this_property": ["Our DFT code, r²SCAN single point with Bader charges (12 atoms, 392 k-points): 59 s on 4 vCPUs (AMD EPYC)."]}}